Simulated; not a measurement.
{"material": "amorphous SiO₂/largely crystalline HfO₂ with an oxide layer of 50% Al and 50% Sn", "family": "dipole layers between amorphous silica and largely crystalline hafnia", "design": {"dopant": "Al", "codopant": "Sn", "share": 50}, "added_cations_1e14_per_cm2": {"Al": 3.63, "Sn": 3.63}, "method": "Learned potentials made this structure. NEP89 quenched the two films, and PET-MAD relaxed them, and then, with every mass set to 25 u, melted the middle of the stack at 5000 K, held it at 3200 K for 4.5 ps, cooled it to 1400 K in 9 ps and then to 100 K, and relaxed it. r²SCAN at 500 eV (PAW, Γ point, dipole correction) then relaxed it for up to 12 steps, towards 0.12 eV/Å. Atoms tagged 0 stayed where the potentials put them, and those tagged 2 moved as one body. The undoped stacks' and crystalline oxides' values were calculated beforehand in the DFT code, with the same PAW files. A threshold shift is the vacuum step of a blank, which is the same stack with a layer of HfO₂, less this stack's.", "check_against_measurements": "This method missed its check: for six elements, differences between mean shifts were 0.32 V off, where 0.25 was allowed and predicting no change gives 0.44. That supports a large change's direction, and not its size. The other quantities are unchecked. Measured with Al alone, in other stacks: +40 mV for each 10¹⁴/cm² (Suarez-Segovia et al., IEEE Electron Device Letters), and +0.12 V for 0.56 nm of its oxide (Zheng et al., IEEE Transactions on Electron Devices, 2022). No measured shift was compared for Sn.", "limits": "There is no silicon channel, gate metal or fixed charge, and the layer was put at the interface by hand. The potentials have no explicit long-range electrostatics. PET-MAD's energies favour large dipoles more than r²SCAN's do, so it probably exaggerates differences between layers. The slab's free faces can set its gap. The melt's height is fixed by an assumed volume for each oxide, which the added thickness mostly repeats.", "note": "This is one small glass. Its step scatters from glass to glass by 0.6 to 1.2 V, depending on the layer, so only the mean of many is a prediction. A state's shares are as the DFT code divides it among the atoms, and another division would give other shares.", "zero_of_the_shifts": "The blank only adds HfO₂ to HfO₂, which should shift nothing, yet its vacuum step lies 0.26 ± 0.05 V from that of the stack with no layer, for an unknown cause. So the zero of these shifts is unsure by about that much, and those from the blank were mostly more negative than the measured ones.", "threshold_shift_of_all_cells_V": {"mean": 0.034, "standard_error": 0.079, "cells": 118, "mean_from_the_stack_with_no_layer": 0.298}, "r2SCAN": {"vacuum_step_hafnia_less_silica_eV": -0.063, "slab_gap_eV": 2.907, "highest_filled_state_shares": {"O": 0.95, "Si": 0.01, "Hf": 0.03, "Sn": 0.0, "Al": 0.0}, "lowest_empty_state_shares": {"O": 0.57, "Si": 0.02, "Hf": 0.07, "Sn": 0.32, "Al": 0.03}, "threshold_shift_V": -0.711, "largest_force_left_eV_per_angstrom": 0.167, "dopants": {"Al": {"effective_coordination_number": 4.4, "oxygen_bond_angstrom": 1.822, "share_of_its_oxygens_on_Si": 0.15, "share_of_its_oxygens_on_Hf": 0.69}, "Sn": {"effective_coordination_number": 4.65, "oxygen_bond_angstrom": 2.007, "share_of_its_oxygens_on_Si": 0.22, "share_of_its_oxygens_on_Hf": 0.72}}, "Si_O_Si_bridges": 43, "oxygens_on_one_Si": 9, "O_O_bonds": 0}, "structure_from_the_learned_potentials": {"cell_angstrom": [10.5, 10.5, 29.0], "elements": "O O O O O O Si O O O O Si O Si O O O O O O Si Si O O O Si O O Si Si O O Si O O O Si Si O O O Si O Si O Si O O O O O Si Si Si O O Si Si O Si O Si O Si O O O Si O O O Si O O O Hf O O O Hf Hf Hf O O O Hf Hf O O O O O O O O O O O Hf O O Hf O Hf O Hf O O Hf Hf O O Hf O O Hf Hf Hf O O O O O Hf Hf Hf O O O O O O Hf O O O Hf Hf O O Hf Hf O O Sn O Sn Sn O O O O Sn O O O O O Al Al O O Al Al O O", "tags": "1000110101101101010001000110101111010011010010111001100011011011001000101211222212112122121222211111122121122121211221122221211112122112111222121111111111111111111111", "positions_angstrom": [[10.489, 4.842, 12.922], [0.661, 9.747, 8.249], [6.392, 0.08, 5.984], [7.056, 6.276, 7.874], [9.265, 1.107, 11.92], [6.524, 4.165, 9.494], [3.548, 4.322, 8.496], [1.001, 0.126, 12.967], [1.014, 5.761, 5.626], [2.278, 9.152, 10.724], [0.558, 7.87, 13.23], [2.032, 4.522, 5.925], [3.776, 7.26, 11.655], [6.496, 9.45, 10.024], [0.21, 8.219, 6.131], [8.703, 2.079, 9.523], [8.786, 9.761, 6.974], [3.896, 5.335, 9.702], [6.623, 9.384, 8.398], [3.448, 2.837, 9.143], [7.683, 5.137, 8.805], [3.708, 8.907, 11.509], [4.848, 4.446, 7.527], [6.923, 8.059, 6.049], [3.56, 4.6, 5.273], [0.397, 6.29, 9.617], [6.126, 5.226, 12.071], [0.083, 6.417, 8.037], [1.644, 10.104, 9.559], [8.781, 2.547, 7.998], [7.408, 8.216, 10.597], [2.379, 4.968, 11.802], [9.484, 0.444, 15.566], [3.798, 9.685, 12.916], [0.452, 0.403, 5.871], [0.962, 2.672, 11.935], [10.4, 6.648, 6.427], [6.131, 1.59, 6.551], [0.276, 4.777, 10.264], [5.748, 9.73, 18.21], [1.228, 3.154, 5.476], [0.897, 4.285, 11.744], [7.602, 1.926, 7.111], [0.953, 1.858, 6.437], [1.882, 6.78, 9.889], [5.069, 4.354, 5.92], [8.101, 5.591, 10.387], [4.992, 9.279, 10.556], [7.414, 2.906, 11.612], [2.431, 1.623, 7.046], [10.278, 2.245, 7.491], [0.391, 1.15, 11.853], [8.096, 1.561, 10.921], [3.51, 1.493, 8.239], [5.62, 2.829, 5.6], [5.017, 1.381, 7.705], [8.468, 7.144, 11.113], [6.898, 4.317, 11.054], [8.871, 6.285, 5.941], [3.021, 6.102, 10.831], [0.749, 0.674, 10.352], [7.275, 6.494, 6.282], [8.4, 6.91, 12.686], [0.704, 9.308, 13.934], [2.263, 4.556, 7.537], [8.531, 4.134, 7.866], [7.065, 0.359, 10.623], [10.399, 9.663, 6.803], [6.222, 5.468, 5.527], [3.064, 0.186, 9.048], [8.09, 0.11, 16.297], [7.186, 9.444, 6.863], [1.982, 1.981, 18.167], [3.95, 10.251, 23.715], [0.7, 9.418, 19.918], [0.559, 0.396, 18.476], [9.186, 2.605, 21.713], [7.446, 7.811, 23.669], [7.452, 10.254, 23.717], [5.697, 3.852, 23.297], [5.786, 8.177, 19.6], [7.448, 1.194, 22.192], [8.891, 4.42, 17.619], [7.184, 2.749, 16.223], [3.947, 2.558, 23.664], [9.075, 2.936, 19.609], [3.952, 6.439, 22.191], [9.199, 0.075, 21.903], [2.628, 9.842, 17.943], [3.946, 5.002, 23.722], [9.467, 9.627, 18.201], [2.192, 2.598, 21.712], [0.452, 4.998, 23.727], [9.194, 7.852, 21.711], [5.701, 0.076, 21.9], [4.008, 9.188, 19.919], [5.132, 1.628, 17.88], [3.956, 6.676, 19.744], [3.911, 5.395, 18.067], [7.602, 9.155, 19.781], [5.699, 4.344, 17.771], [5.701, 9.104, 23.289], [5.695, 2.602, 21.709], [2.234, 8.148, 19.596], [7.447, 5.003, 23.727], [9.448, 8.192, 19.644], [7.235, 6.642, 20.107], [0.442, 2.556, 23.667], [9.196, 3.853, 23.301], [5.216, 2.83, 16.161], [5.7, 5.323, 21.907], [1.447, 7.592, 17.732], [7.449, 6.442, 22.197], [0.536, 6.828, 20.07], [3.467, 1.36, 15.255], [2.202, 9.1, 23.29], [0.453, 6.436, 22.194], [8.93, 3.457, 15.765], [4.325, 9.172, 15.828], [2.208, 7.848, 21.705], [7.441, 2.56, 23.67], [3.956, 7.809, 23.663], [9.2, 5.326, 21.915], [1.933, 3.286, 19.692], [3.948, 1.19, 22.189], [0.246, 5.739, 17.691], [9.061, 6.816, 18.236], [8.341, 5.015, 14.573], [0.441, 1.624, 20.122], [0.457, 7.807, 23.661], [3.46, 3.786, 16.582], [2.2, 5.32, 21.904], [9.2, 9.105, 23.295], [0.119, 4.173, 19.591], [9.275, 1.641, 18.148], [0.45, 10.247, 23.72], [7.664, 0.122, 18.274], [5.556, 2.772, 19.549], [0.008, 6.334, 15.8], [2.197, 0.072, 21.901], [0.448, 1.188, 22.194], [2.198, 3.852, 23.297], [7.326, 3.968, 19.73], [5.701, 7.851, 21.705], [1.958, 2.415, 16.218], [4.073, 1.318, 20.09], [6.46, 5.465, 14.024], [9.907, 6.39, 13.971], [5.374, 3.981, 14.553], [0.484, 0.708, 16.358], [6.122, 7.144, 14.86], [9.805, 9.617, 14.667], [7.392, 5.554, 18.417], [1.967, 9.258, 15.023], [0.472, 3.711, 16.231], [3.91, 3.943, 19.685], [9.391, 1.828, 14.734], [3.686, 6.961, 16.709], [3.533, 10.145, 14.594], [5.249, 7.706, 16.233], [7.328, 1.424, 19.934], [9.893, 7.332, 10.39], [4.21, 0.109, 18.727], [2.62, 8.488, 16.628], [6.055, 7.05, 17.767], [2.015, 4.962, 18.362]]}, "structure_after_r2SCAN": {"cell_angstrom": [10.5, 10.5, 29.0], "elements": "O O O O O O Si O O O O Si O Si O O O O O O Si Si O O O Si O O Si Si O O Si O O O Si Si O O O Si O Si O Si O O O O O Si Si Si O O Si Si O Si O Si O Si O O O Si O O O Si O O O Hf O O O Hf Hf Hf O O O Hf Hf O O O O O O O O O O O Hf O O Hf O Hf O Hf O O Hf Hf O O Hf O O Hf Hf Hf O O O O O Hf Hf Hf O O O O O O Hf O O O Hf Hf O O Hf Hf O O Sn O Sn Sn O O O O Sn O O O O O Al Al O O Al Al O O", "tags": "1000110101101101010001000110101111010011010010111001100011011011001000101211222212112122121222211111122121122121211221122221211112122112111222121111111111111111111111", "positions_angstrom": [[10.316, 4.916, 12.787], [0.661, 9.747, 8.249], [6.392, 0.08, 5.984], [7.056, 6.276, 7.874], [9.17, 1.055, 11.806], [6.508, 4.148, 9.434], [3.548, 4.322, 8.496], [0.851, 0.112, 12.832], [1.014, 5.761, 5.626], [2.191, 9.117, 10.656], [0.31, 7.839, 13.158], [2.032, 4.522, 5.925], [3.68, 7.255, 11.668], [6.43, 9.439, 10.014], [0.21, 8.219, 6.131], [8.644, 2.068, 9.506], [8.786, 9.761, 6.974], [3.861, 5.337, 9.707], [6.623, 9.384, 8.398], [3.448, 2.837, 9.143], [7.683, 5.137, 8.805], [3.619, 8.892, 11.448], [4.848, 4.446, 7.527], [6.923, 8.059, 6.049], [3.56, 4.6, 5.273], [0.344, 6.281, 9.622], [5.98, 5.252, 11.942], [0.083, 6.417, 8.037], [1.625, 10.13, 9.535], [8.781, 2.547, 7.998], [7.372, 8.241, 10.587], [2.29, 4.931, 11.781], [9.034, 0.468, 15.263], [3.658, 9.771, 12.782], [0.452, 0.403, 5.871], [0.824, 2.692, 11.928], [10.4, 6.648, 6.427], [6.131, 1.59, 6.551], [0.213, 4.749, 10.197], [5.235, 10.041, 17.938], [1.228, 3.154, 5.476], [0.783, 4.298, 11.705], [7.602, 1.926, 7.111], [0.953, 1.858, 6.437], [1.829, 6.753, 9.898], [5.069, 4.354, 5.92], [8.044, 5.588, 10.386], [4.917, 9.204, 10.488], [7.307, 2.905, 11.575], [2.431, 1.623, 7.046], [10.278, 2.245, 7.491], [0.283, 1.175, 11.752], [7.975, 1.563, 10.882], [3.51, 1.493, 8.239], [5.62, 2.829, 5.6], [5.017, 1.381, 7.705], [8.395, 7.14, 11.116], [6.805, 4.315, 11.006], [8.871, 6.285, 5.941], [2.96, 6.075, 10.842], [0.753, 0.758, 10.267], [7.275, 6.494, 6.282], [8.216, 6.878, 12.676], [0.393, 9.318, 13.771], [2.263, 4.556, 7.537], [8.531, 4.134, 7.866], [6.917, 0.386, 10.589], [10.399, 9.663, 6.803], [6.222, 5.468, 5.527], [3.064, 0.186, 9.048], [7.653, 0.084, 16.01], [7.186, 9.444, 6.863], [1.506, 2.243, 17.805], [3.44, 10.538, 23.412], [0.233, 9.698, 19.62], [0.144, 0.646, 18.157], [8.676, 2.891, 21.411], [6.936, 8.098, 23.367], [6.942, 10.54, 23.415], [5.187, 4.139, 22.995], [5.291, 8.477, 19.307], [6.939, 1.48, 21.89], [8.504, 4.736, 17.479], [6.697, 2.74, 16.21], [3.438, 2.845, 23.362], [8.612, 3.25, 19.287], [3.442, 6.725, 21.889], [8.689, 0.361, 21.601], [2.203, 10.118, 17.682], [3.437, 5.288, 23.42], [8.939, 10.094, 18.061], [1.682, 2.885, 21.41], [-0.058, 5.285, 23.425], [8.684, 8.139, 21.409], [5.191, 0.362, 21.598], [3.548, 9.533, 19.705], [4.601, 1.918, 17.65], [3.463, 6.991, 19.394], [3.423, 5.631, 17.743], [7.059, 9.499, 19.483], [5.252, 4.643, 17.501], [5.192, 9.39, 22.987], [5.185, 2.888, 21.407], [1.82, 8.494, 19.352], [6.937, 5.29, 23.424], [8.902, 8.584, 19.388], [6.734, 6.956, 19.822], [-0.068, 2.843, 23.365], [8.686, 4.14, 22.999], [4.778, 3.002, 15.866], [5.191, 5.609, 21.605], [1.139, 7.84, 17.534], [6.939, 6.728, 21.895], [0.013, 7.11, 19.718], [3.11, 1.543, 14.957], [1.693, 9.387, 22.988], [-0.057, 6.722, 21.892], [8.54, 3.351, 15.806], [3.987, 9.394, 15.629], [1.698, 8.134, 21.403], [6.932, 2.846, 23.368], [3.446, 8.096, 23.36], [8.691, 5.613, 21.613], [1.503, 3.501, 19.386], [3.439, 1.476, 21.887], [-0.2, 6.117, 17.769], [8.532, 7.231, 17.964], [8.081, 5.04, 14.579], [-0.072, 1.898, 19.776], [-0.052, 8.093, 23.359], [3.048, 4.004, 16.253], [1.691, 5.607, 21.602], [8.69, 9.391, 22.993], [-0.299, 4.459, 19.403], [8.849, 2.11, 17.649], [-0.06, 10.534, 23.418], [7.094, 0.458, 17.915], [5.096, 3.102, 19.27], [-0.246, 6.527, 15.8], [1.687, 0.359, 21.599], [-0.062, 1.475, 21.892], [1.688, 4.138, 22.995], [6.857, 4.293, 19.477], [5.192, 8.137, 21.403], [1.587, 2.628, 15.859], [3.502, 1.664, 19.8], [6.307, 5.636, 13.878], [9.712, 6.318, 13.995], [5.137, 4.191, 14.349], [0.006, 0.774, 16.067], [5.807, 7.326, 14.587], [9.434, 9.67, 14.349], [6.931, 5.868, 18.146], [1.644, 9.381, 14.848], [0.056, 3.748, 15.615], [3.446, 4.253, 19.4], [8.801, 1.863, 14.494], [3.3, 7.142, 16.342], [3.187, 10.305, 14.378], [4.877, 7.898, 15.919], [6.895, 1.76, 19.577], [9.822, 7.306, 10.386], [3.724, 0.431, 18.476], [2.292, 8.69, 16.411], [5.635, 7.362, 17.479], [1.549, 5.11, 18.01]]}, "run_times": ["melt and quench of 2 cells with the learned potential PET-MAD, 64 runs (166 atoms): 2,218 to 4,771 s each on 4 vCPUs (AMD EPYC, Intel Xeon).", "r²SCAN relaxation, 128 runs (166 atoms): 93 to 1,556 s each on 16 vCPUs (AMD EPYC, Intel Xeon).", "HSE06 single point, 4 runs (166 atoms): 420 to 564 s each on 16 vCPUs (AMD EPYC)."]}